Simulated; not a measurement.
{"formula": "Ti5AgZn6", "space_group": "Immm", "property": "magnetic ground state among collinear orders", "method": {"name": "r²SCAN", "program": "dft", "known_error": "On metals with no moment on V to Ni or in an f shell in our tests, it told rightly whether a magnet has a net moment or is an antiferromagnet in 4 of 7, gave moments to 7 of 18 that have no magnetic order, and made weak magnets' moments several times too large. Its competing phases and elements may have used any of our builds. Put on one zero, their energies agreed within 0.13 meV per atom in nine of ten, but about one magnetic run in fifty ended in another state."}, "notes": ["The moments are spins alone, and a site's is that within a sphere whose radius is about 0.4 of its atom's shortest bond.", "A label such as Ti1 counts that element's sites, in the structure's order.", "r²SCAN can give a metal moments that are too large, or that the real one lacks, and can choose the wrong order."], "caution": "Some of these results are doubtful; see the notes after them.", "values": {"magnetic_order": "antiferromagnetic", "kind_of_order_is_decided_in_this_method": false, "net_moment_μB_per_formula_unit": 0.0, "site_moments_μB": {"Ti1": [0.87, -0.87], "Ti2": [0.68, -0.68], "Ti3": [0.72, -0.72]}, "list_of_orders": [{"order": "the ground state's order (spins opposed in none of the Ti2–Ti3 pairs at 2.80 Å, none of the Ti1–Ti3 pairs at 2.81 Å and all of the Ti2–Ti3 pairs at 3.79 Å)", "energy_meV_per_magnetic_atom": -7.2}, {"order": "spins opposed in none of the Ti2–Ti3 pairs at 2.80 Å, half of the Ti1–Ti3 pairs at 2.81 Å and all of the Ti2–Ti3 pairs at 3.79 Å", "energy_meV_per_magnetic_atom": -2.9}, {"order": "spins opposed in none of the Ti2–Ti3 pairs at 2.80 Å, none of the Ti1–Ti3 pairs at 2.81 Å and half of the Ti2–Ti3 pairs at 3.79 Å", "energy_meV_per_magnetic_atom": -2.8}, {"order": "parallel spins", "energy_meV_per_magnetic_atom": 0}, {"order": "spins opposed in all of the Ti2–Ti3 pairs at 2.80 Å, none of the Ti1–Ti3 pairs at 2.81 Å and all of the Ti2–Ti3 pairs at 3.79 Å (0.4 to 0.9 μB on Ti)", "energy_meV_per_magnetic_atom": 48}]}, "structure": {"cell": {"a": 4.011, "b": 7.586, "c": 12.173}, "sites": [["Ti", "2a", 0, 0, 0], ["Ti", "4i", 0, 0, 0.3217], ["Ti", "4j", 0.5, 0, 0.1611], ["Ag", "2d", 0.5, 0, 0.5], ["Zn", "4h", 0, 0.2415, 0.5], ["Zn", "8l", 0, 0.2549, 0.1656]], "relaxed_in": "r²SCAN", "starting_structure": "a calculated one from the Alexandria database"}, "ground_state": {"method": "r²SCAN", "program": "dft", "energy_above_hull_meV_per_atom": 65}, "notes_on_the_results": {"notes": ["By their coarse meshes of k-points, the list's energies can be several meV off.", "The crystal's relaxation moved far from the starting structure.", "The magnetic order is undecided, since the lowest states are too close to rank with confidence. One of them has a net moment of 1.0 μB per formula unit, and the values are for another. Spins are parallel out to 2.81 Å, and opposed in all of the Ti2–Ti3 pairs at 3.80 Å and in none of the Ti1–Ti2 pairs at 3.92 Å. The spins form alternating (010) layers, 3.8 Å apart.", "This is the lowest state found from 33 collinear starts. The list's distances and energies, per Ti, are from rougher runs with fewer k-points, on the structure relaxed from parallel spins. With the two compared states relaxed and with the full k-points, this state lies 7.6 meV per Ti below parallel spins. The list leaves out further states, from +10.3 up."]}}